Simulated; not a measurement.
{"formula": "Rb(NH3)2Se", "space_group": "C2/c", "property": "orbital make-up of the electronic states", "method": {"name": "r²SCAN+rVV10, with Löwdin's projections of the states", "program": "our DFT code", "known_error": "In our tests on 61 crystals, our DFT code and VASP agreed within 0.05 eV on a centre and 1 point on a share nine times in ten, but another choice of orbitals often changes a share by 10 to 60% of itself, and typically moves a centre by 0.1 eV, or by 0.3 for an early metal's d and 0.7 for a metal's p."}, "notes": ["Our DFT code projects the states on free atoms' orbitals, made orthogonal by Löwdin's method, and our own script averages over energy, so counts and shares are approximate.", "A shell's centre is the mean energy of the middle 80% of its filled states, over all its element's atoms, and its marks are the means around their 10% and 90% points. Its count includes its share of the bonds, so a formally empty shell has one too.", "What a shell has below the lowest energy that is counted, as in the 2s bands of N, O and F, is left out, so its count can be short.", "Energies are from the Fermi level, and states are counted down to −12 eV, or −17 for Rb 4p. A shell may have gaps between its marks, so its centre is a mean and needn't be a level. Weight in a distant band can pull a mark far out, and the centre too.", "Densities of states are of both spins, and are converged to about 5%, except beside narrow peaks and in dips. Those at the Fermi level are averaged over about 0.1 eV, so beside a steep edge they take in its tail.", "The empty d shell of Rb isn't projected on, though those of Ca, Sr and Ba are. So the other atoms' figures take in part of that weight, and can read up to about a fifth higher than they would beside one of those three.", "The rest of the states lies in shells that aren't named, such as most elements' outer s, or in no orbital, as between the atoms. Most metals' empty p shells aren't projected on, so their neighbours' counts and shares take in part of that weight.", "These states are calculated without spin–orbit coupling, which would split Rb 4p and Se 4p."], "caution": "The crystal's structure or ground state is in some doubt; see the notes after the results.", "structure": {"cell": {"a": 6.393, "b": 19.078, "c": 5.314, "beta": 126.02}, "sites": [["Rb", "4e", 0, 0.0874, 0.25], ["N", "8f", 0.2058, 0.3178, 0.1709], ["H", "8f", 0.0523, 0.2848, 0.0824], ["H", "8f", 0.1275, 0.3663, 0.0799], ["H", "8f", 0.2096, 0.1955, 0.935], ["Se", "4e", 0, 0.5168, 0.25]], "relaxed_in": "r²SCAN+rVV10", "starting_structure": "a calculated one from the Alexandria database"}, "values": {"filled_shells": {"Rb 4p": {"electrons_per_atom": 6.0, "centre_eV": -11.68, "lower_mark_eV": -11.9, "upper_mark_eV": -11.4}, "N 2p": {"electrons_per_atom": 4.3, "centre_eV": -7.18, "lower_mark_eV": -9.5, "upper_mark_eV": -4.0}, "H 1s": {"electrons_per_atom": 0.5, "centre_eV": -8.96, "lower_mark_eV": -9.7, "upper_mark_eV": -7.9}, "Se 4p": {"electrons_per_atom": 4.7, "centre_eV": -2.12, "lower_mark_eV": -4.2, "upper_mark_eV": -0.8}}, "states_at_the_fermi_level_per_eV_per_atom": 0.009, "mean_states_per_eV_per_atom_in_ranges_from_the_fermi_level": {"−1.5 to 0 eV": 0.11, "−0.3 to 0 eV": 0.019, "0 to 0.3 eV": 0.018, "0 to 1.5 eV": 0.021}, "shares_at_the_fermi_level_percent": {"Se 4p": 88, "N 2p": 1, "H 1s": 1, "the rest": 10}, "states_at_the_fermi_level_per_eV_per_atom_of_its_element": {"N 2p": 0.001, "H 1s": 0.0, "Se 4p": 0.078}}, "ground_state": {"method": "r²SCAN+rVV10", "program": "our DFT code", "energy_above_hull_meV_per_atom": 30, "magnetic_order": "none"}, "notes_on_the_results": {"notes": ["Within 1.5 eV of the Fermi level the density of states, per eV and atom and averaged over about 0.1 eV, is highest (0.20) at −0.95 eV. It stays above half of that from −1.68 to −0.58 eV, which reaches beyond those 1.5 eV. Within 1.5 eV of the Fermi level it is lowest (0.009) at the Fermi level.", "The remaining notes are on the crystal's structure and ground state.", "The ground state's bands, in r²SCAN+rVV10, touch or overlap only slightly, and that functional can close a real gap."]}, "run_times": {"this_property": ["Our DFT code, r²SCAN+rVV10 single point with density of states (20 atoms, 5×5×5 k-mesh, 14×14×14 k-mesh for the density of states): 1.9 min on 16 vCPUs (Intel Xeon)."]}}